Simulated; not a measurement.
{"formula": "Ba2CaYCo8O14", "space_group": "P1", "property": "orbital make-up of the electronic states", "method": {"name": "r²SCAN+U (U = 2.3 eV on Co), with Löwdin's projections of the states", "program": "our DFT code", "known_error": "In our tests on eleven compounds of Cr to Ni, VASP's U, which acts on other orbitals than our DFT code's, gave the d states 1 to 9 points more of the valence edge, in one made the lowest empty state another band's, and moved the d states' centre up by up to 0.4 eV and the anion's p down by up to 0.6 in the five where those were compared, while another choice of orbitals often changes a share by 10 to 60% of itself."}, "notes": ["Our DFT code projects the states on free atoms' orbitals, made orthogonal by Löwdin's method, and our own script averages over energy, so counts and shares are approximate.", "A shell's centre is the mean energy of the middle 80% of its filled states, over all its element's atoms, and its marks are the means around their 10% and 90% points. Its count includes its share of the bonds, so a formally empty shell has one too.", "What a shell has below the lowest energy that is counted, as in the 2s bands of N, O and F, is left out, so its count can be short.", "Energies are from the valence-band top, and states are counted down to −12 eV, or −17 for Ba 5p. A shell may have gaps between its marks, so its centre is a mean and needn't be a level. Weight in a distant band can pull a mark far out, and the centre too.", "The U lowers the filled states of the shell that it acts on and raises the empty ones, so these figures depend on its size.", "The shares of the highest filled and the lowest empty state are means over any states that are degenerate with them. Those within 0.3 eV can differ, since a flatter band nearby can outweigh that state.", "The rest of the states lies in shells that aren't named, such as most elements' outer s, or in no orbital, as between the atoms. Most metals' empty p shells aren't projected on, so their neighbours' counts and shares take in part of that weight.", "The empty d shells of Ba and Ca are projected on for the shares, and not for the counts.", "The d shells of Ba, Ca and Y are wide enough to take in part of the neighbours' states, so their weight in the filled states can be too high.", "These states are calculated without spin–orbit coupling, which would split Ba 5p.", "The remaining notes are on the crystal's structure and ground state.", "In our tests on oxides, the gap in r²SCAN with a U missed measured ones by 0.5 eV on average, and was about as often too wide as too narrow.", "r²SCAN+U can choose the wrong magnetic order, or give one to a crystal that really has none.", "With a U, an order of the d orbitals can distort a crystal far more than it really does."], "caution": "The crystal's structure or ground state is in some doubt; see the notes after the results.", "values": {"filled_shells": {"Ba 5p": {"electrons_per_atom": 5.9, "centre_eV": -12.05, "lower_mark_eV": -12.2, "upper_mark_eV": -11.7}, "Y 4d": {"electrons_per_atom": 1.2, "centre_eV": -3.55, "lower_mark_eV": -5.5, "upper_mark_eV": -1.1}, "Co 3d": {"electrons_per_atom": 7.1, "centre_eV": -3.48, "lower_mark_eV": -6.6, "upper_mark_eV": -0.5}, "O 2p": {"electrons_per_atom": 5.2, "centre_eV": -3.23, "lower_mark_eV": -5.6, "upper_mark_eV": -1.0}}, "shares_within_0.3_eV_of_the_valence_band_top_percent": {"Co 3d": 60, "O 2p": 36, "Y 4d": 1, "Ba 5d": 1, "the rest": 2}, "shares_within_0.3_eV_of_the_conduction_band_bottom_percent": {"Co 3d": 78, "O 2p": 18, "Ba 5d": 1, "the rest": 2}, "shares_of_the_highest_filled_state_percent": {"Co 3d": 63, "O 2p": 34, "Ba 5d": 1, "the rest": 2}, "shares_of_the_lowest_empty_state_percent": {"Co 3d": 80, "O 2p": 17, "Ba 5d": 1, "Y 4d": 1, "the rest": 2}}, "structure": {"cell": {"a": 6.273, "b": 6.333, "c": 10.253, "alpha": 89.43, "beta": 89, "gamma": 60.52}, "sites": [["Ba", "1a", 0, 0, 0], ["Ba", "1a", 0.3128, 0.3357, 0.4889], ["Ca", "1a", 0.9898, 0.0112, 0.6224], ["Y", "1a", 0.3217, 0.3372, 0.1239], ["Co", "1a", 0.3171, 0.8264, 0.3108], ["Co", "1a", 0.4728, 0.5086, 0.8075], ["Co", "1a", 0.4993, 0.0139, 0.8057], ["Co", "1a", 0.6444, 0.6763, 0.5517], ["Co", "1a", 0.6551, 0.6703, 0.0556], ["Co", "1a", 0.8118, 0.861, 0.3086], ["Co", "1a", 0.837, 0.334, 0.3076], ["Co", "1a", 0.9959, 0.4902, 0.8065], ["O", "1a", 0.1397, 0.6798, 0.2361], ["O", "1a", 0.1511, 0.6878, 0.7722], ["O", "1a", 0.1864, 0.1672, 0.2663], ["O", "1a", 0.1942, 0.1878, 0.7176], ["O", "1a", 0.3312, 0.7571, 0.496], ["O", "1a", 0.4581, 0.5479, 0.9929], ["O", "1a", 0.4908, 0.9878, 0.9968], ["O", "1a", 0.6519, 0.671, 0.7407], ["O", "1a", 0.6602, 0.6735, 0.238], ["O", "1a", 0.6757, 0.1778, 0.2261], ["O", "1a", 0.68, 0.1898, 0.7816], ["O", "1a", 0.739, 0.8963, 0.4981], ["O", "1a", 0.8293, 0.3618, 0.4955], ["O", "1a", 0.9733, 0.4567, 0.9977]], "relaxed_in": "r²SCAN+U (U = 2.3 eV on Co)", "starting_structure": "a calculated one from the Materials Project"}, "ground_state": {"method": "r²SCAN+U", "program": "our DFT code", "energy_above_hull_meV_per_atom": 18, "magnetic_order": "antiferromagnetic"}, "notes_on_the_results": {"notes": ["The highest energy at which Ba 5p holds most of the states is −11.77 eV, and the next band begins 4.50 eV above that.", "The remaining notes are on the crystal's structure and ground state.", "The crystal's relaxation began in space group Cm with 26 atoms in the primitive cell, and didn't keep that symmetry.", "The electrons with a U may settle in several states, and this is the lowest that a search found in this cell."]}, "run_times": {"this_property": ["Our DFT code, r²SCAN+U single point with density of states, 2 runs (52 atoms, 36 k-points, 270-point k-mesh for the density of states, spin-polarised): 16 to 17 min each on 16 vCPUs (AMD EPYC).", "Of these, the runs added for the analysis of the shells (methods run: r²SCAN+U) used 4.2 vCPU-hours.", "Of these, the runs added for the analysis of the band edges (methods run: r²SCAN+U) used 4.7 vCPU-hours.", "A calculation may also rest on runs that weren't added for it."]}}